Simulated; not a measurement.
{"formula": "NiMnO3", "space_group": "R-3", "property": "phonon spectrum", "method": {"name": "harmonic phonons by finite displacements in r²SCAN+U", "program": "The DFT code for the forces and phonopy 4.13 for the interpolation, with our own scripts for the force constants and sums", "known_error": "In our tests of r²SCAN on magnetic insulators, mostly with a U, the highest optical frequency at Γ, without any longitudinal shift, was typically 1% from the measured one and at worst 35% (17 crystals), and the entropy, which lacks the spins' part, up to 22% too low (4)."}, "notes": ["The force constants are from frozen waves at 8 distinct wavevectors, on a superlattice that is at least 14 Å across.", "The LO–TO splitting is from Born charges and ε∞ found by perturbation theory with PBEsol+U, on the crystal as relaxed in PBEsol+U, with a U of 3.9 eV on Mn and 6.2 eV on Ni, so the longitudinal modes and the highest frequency are less sure than the rest.", "The optical frequencies at Γ are without the shift of the longitudinal modes.", "The sums over the modes are given whether or not the crystal survives to each temperature, and leave out anharmonicity, thermal expansion and the spins' part.", "The forces are those of its calculated ferrimagnetic order at 0 K.", "An instability between the calculated wavevectors could be missed, as could a weak one to a uniform strain.", "The Debye temperature is that of a Debye spectrum with the same mean frequency, and can lie far from the usual one, which rests on the sound waves.", "The dispersion's lines are in the reciprocal axes of the conventional cell, and run from Γ up to the wave that doubles the primitive cell. A point with * is interpolated, which is least sure for the lowest branches, and can make a real mode imaginary. At ζ = 0 the longitudinal modes have their shift for that direction.", "Wavevectors q are in the reciprocal axes of the conventional cell.", "The remaining notes are on the crystal's structure and ground state.", "In our tests on oxides, the gap in r²SCAN with a U missed measured ones by 0.5 eV on average, and was about as often too wide as too narrow.", "r²SCAN+U can choose the wrong magnetic order, or give one to a crystal that really has none."], "values": {"has_imaginary_modes": false, "highest_frequency_cm-1": 711, "optical_frequencies_at_gamma_cm-1": [196, 246, 246, 250, 250, 289, 292, 336, 336, 413, 414, 414, 421, 421, 448, 515, 515, 518, 518, 550, 581, 581, 589, 632, 633, 633, 677], "highest_longitudinal_frequency_at_gamma_cm-1": 687, "frequencies_at_zone_boundary_cm-1": {"q = (0, 0, 3/2)": [131, 131, 169, 169, 192, 231, 240, 270, 270, 292, 363, 363, 406, 407, 407, 417, 417, 433, 505, 505, 526, 526, 559, 598, 598, 618, 618, 629, 663, 711], "q = (0, 1/2, 1)": [146, 162, 186, 192, 197, 214, 226, 250, 272, 295, 325, 358, 376, 395, 402, 415, 437, 441, 510, 510, 534, 538, 582, 582, 600, 618, 639, 653, 653, 667], "q = (1/2, 0, 1/2)": [152, 161, 163, 166, 201, 224, 259, 270, 276, 294, 311, 350, 364, 390, 410, 417, 439, 454, 501, 505, 528, 550, 573, 582, 588, 602, 654, 655, 660, 698]}, "dispersion_cm-1": {"(ζ, 0, 0)": {"ζ = 0": [0, 0, 0, 196, 246, 246, 250, 252, 289, 292, 336, 336, 413, 414, 414, 421, 424, 448, 515, 515, 518, 550, 570, 581, 589, 632, 633, 633, 677, 682], "ζ = 3/4": [126, 129, 181, 194, 204, 210, 239, 256, 269, 292, 348, 356, 387, 402, 406, 414, 428, 444, 503, 517, 527, 547, 559, 587, 596, 616, 638, 638, 664, 693], "ζ = 3/2": [146, 162, 186, 192, 197, 214, 226, 250, 272, 295, 325, 358, 376, 395, 402, 415, 437, 441, 510, 510, 534, 538, 582, 582, 600, 618, 639, 653, 653, 667]}, "(ζ, ζ, 0)": {"ζ = 0": [0, 0, 0, 196, 246, 246, 250, 252, 289, 292, 336, 336, 413, 414, 414, 421, 424, 448, 515, 515, 518, 550, 570, 581, 589, 632, 633, 633, 677, 682], "ζ = 1/3*": [161, 166, 169, 192, 196, 211, 234, 252, 270, 315, 317, 337, 386, 390, 400, 427, 439, 448, 484, 518, 530, 548, 572, 574, 598, 606, 640, 657, 664, 686], "ζ = 1/2": [146, 162, 186, 192, 197, 214, 226, 250, 272, 295, 325, 358, 376, 395, 402, 415, 437, 441, 510, 510, 534, 538, 582, 582, 600, 618, 639, 653, 653, 667]}, "(0, 0, ζ)": {"ζ = 0": [0, 0, 0, 196, 246, 246, 250, 250, 292, 333, 336, 336, 413, 414, 414, 421, 421, 448, 515, 515, 518, 518, 550, 581, 581, 629, 633, 633, 677, 687], "ζ = 3/4*": [76, 76, 130, 196, 210, 210, 265, 265, 279, 317, 350, 350, 407, 408, 408, 422, 422, 442, 514, 514, 518, 518, 555, 587, 587, 627, 627, 631, 664, 705], "ζ = 3/2": [131, 131, 169, 169, 192, 231, 240, 270, 270, 292, 363, 363, 406, 407, 407, 417, 417, 433, 505, 505, 526, 526, 559, 598, 598, 618, 618, 629, 663, 711]}}, "density_of_states": {"bin_width_cm-1": 40, "percent_of_modes": [0, 0, 1, 4, 9, 7, 8, 4, 6, 7, 11, 3, 7, 7, 9, 6, 8, 3]}, "mean_frequency_cm-1": 412, "mean_frequency_by_element_cm-1": {"Ni": 229, "Mn": 349, "O": 494}, "debye_temperature_of_the_mean_frequency_K": 791, "widest_gap_cm-1": 28, "branch_groups": [{"branches": 18, "range_cm-1": [0, 454], "kinetic_energy_percent": {"O": 40, "Ni": 33, "Mn": 27}}, {"branches": 12, "range_cm-1": [482, 711], "kinetic_energy_percent": {"O": 90}}], "zero_point_energy_meV_per_atom": 76.7, "vibrational_free_energy_meV_per_atom": {"50 K": 77, "100 K": 76, "200 K": 71, "298 K": 59, "600 K": -11, "1000 K": -158}, "vibrational_entropy_J_per_K_mol_atoms": {"50 K": 0.4, "100 K": 2.3, "200 K": 8.4, "298 K": 14.6, "600 K": 29.0, "1000 K": 41.1}, "isochoric_heat_capacity_J_per_K_mol_atoms": {"50 K": 1.1, "100 K": 5.1, "200 K": 13.1, "298 K": 17.8, "600 K": 22.8, "1000 K": 24.1}, "isochoric_specific_heat_at_298_K_J_per_g_K": 0.552, "mean_on_site_force_constant_N_per_m": {"Ni": 206, "Mn": 469, "O": 248}, "rms_displacement_along_one_axis_at_298_K_Å": {"Ni": 0.061, "Mn": 0.051, "O": 0.064}, "rms_displacement_along_one_axis_at_0_K_Å": {"Ni": 0.038, "Mn": 0.033, "O": 0.05}, "rms_displacement_by_axis_at_298_K_Å": {"Ni": {"c": 0.062, "perpendicular to c": 0.06}, "Mn": {"c": 0.054, "perpendicular to c": 0.05}, "O": {"c": 0.066, "perpendicular to c": 0.063}}}, "structure": {"cell": {"a": 4.908, "c": 13.618}, "sites": [["Ni", "6c", 0, 0, 0.1441], ["Mn", "6c", 0, 0, 0.3433], ["O", "18f", 0.0192, 0.3148, 0.2554]], "relaxed_in": "r²SCAN+U (U = 2.4 eV on Ni and 1.7 eV on Mn)", "starting_structure": "a calculated one from the Materials Project"}, "ground_state": {"method": "r²SCAN+U", "program": "dft", "energy_above_hull_meV_per_atom": 0, "magnetic_order": "ferrimagnetic"}, "notes_on_the_results": {"notes": ["The zone's boundary is listed only where a wave doubles the cell. The softest mode there has 56% of its kinetic energy on Mn, 31% on O and 13% on Ni, and moves the atoms mostly perpendicular to c. Mn moves furthest."]}, "run_times": {"this_property": ["r²SCAN+U single point, 108 runs (spin-polarised): from 14 s (10 atoms, 288 k-points) to 1.9 min (40 atoms, 72 k-points) on 16 vCPUs (AMD EPYC), summing to 1.7 h.", "PBEsol+U single point, 2 runs (10 atoms, spin-polarised): 7 s (100 k-points) and 15 s (432 k-points) on 4 vCPUs (AMD EPYC).", "PBEsol+U relaxation (10 atoms, 100 k-points, spin-polarised, 5 steps): 12 s on 4 vCPUs (AMD EPYC).", "PBEsol+U single point with band energies, 2 runs (10 atoms, 432 k-points, spin-polarised): 10 s (bands at 133 k-points) and 11 s (bands at 141 k-points) on 16 vCPUs (AMD EPYC).", "PBEsol+U single point with band energies (10 atoms, 432 k-points, bands at 57 k-points, spin-polarised): 18 s on 4 vCPUs (AMD EPYC).", "PBEsol+U DFPT permittivity and Born charges with their ground state (10 atoms, 196 k-points, 256-point k-mesh for the field's response in a reduced basis, 840-point k-mesh for the sum of the electric susceptibility, spin-polarised): 3.2 min on 16 vCPUs (AMD EPYC).", "phonopy, phonon spectrum and thermal properties from given force constants (10 atoms): 8 s on 4 vCPUs (AMD EPYC).", "phonopy, phonon density of states from given force constants (10 atoms): 5 s on 4 vCPUs (AMD EPYC).", "phonopy, phonon dispersion from given force constants (10 atoms): 2 s on 4 vCPUs (AMD EPYC).", "Together these used 29 vCPU-hours."]}}